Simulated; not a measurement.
{"formula": "NpS2", "space_group": "Fm-3m", "property": "band gap", "method": {"name": "HSE06, without phonons or spin–orbit coupling", "program": "dft", "known_error": "We have no test on such magnets, and in our tests on four magnetic dioxides of actinides HSE06 missed the measured gap by 0.3 eV on average."}, "notes": ["The least direct gap is taken within one spin.", "HSE06's band edges were sought on its k-mesh, at points where the ground state's bands lie at or near their edges, and where its own levels pointed to a narrower gap. So a place that symmetry doesn't fix is usually taken from those bands, and is only rough.", "Spin–orbit coupling, which is left out, splits a partly filled f shell, and may change this gap markedly.", "Coordinates of k are in the reciprocal axes of the conventional cell.", "The remaining notes are on the crystal's structure and ground state.", "A partly filled 5f shell has several states in r²SCAN, and a calculation can end in one that is up to 0.1 eV per atom above the lowest, with another gap and another ranking of the magnetic orders.", "The ground state's moments on neptunium are the spins alone, without the orbital moments that spin–orbit coupling brings. The real moments on neptunium, and their order, may be quite different, or they may vanish.", "r²SCAN puts the filled 5f levels of neptunium too high and the empty ones too low, so the real gap may be much wider than r²SCAN's.", "r²SCAN can choose the wrong magnetic order, or give one to a crystal that really has none."], "caution": "Some of these results are doubtful; see the notes after them.", "structure": {"cell": {"a": 6.493}, "sites": [["Np", "4a", 0, 0, 0], ["S", "8c", 0.25, 0.25, 0.25]], "relaxed_in": "r²SCAN", "starting_structure": "a calculated one, made by putting other elements into a structure from the Materials Project or the Crystallography Open Database and relaxing it with the learned potential PET-OMat"}, "values": {"band_gap_eV": 1.89, "gap_type": "indirect", "valence_top_at": "near k = (0.4, 0, 0)", "conduction_bottom_at": "L", "least_direct_gap_eV": 2.39, "least_direct_gap_at": "near k = (0.6, 0.6, 0.2)", "band_gap_with_spin_orbit_eV": null}, "ground_state": {"method": "r²SCAN", "program": "dft", "energy_above_hull_meV_per_atom": 21, "band_gap_eV": 0.99, "band_gap_with_spin_orbit_eV": 0.85, "magnetic_order": "ferromagnetic"}, "notes_on_the_results": {"notes": ["Both edges belong to the majority spin.", "HSE06's state is the lower of two that were found with the d or f orbitals filled differently, by 8 meV per atom.", "HSE06 with spin–orbit coupling isn't set up here for magnets. The change that the coupling makes in r²SCAN would leave a gap of 1.75 eV, but what it does to this partly filled shell there needn't hold in HSE06."]}, "run_times": {"this_property": ["HSE06 single point with band energies, 2 runs (3 atoms, 5×5×5 k-mesh, bands at 7 k-points, spin-polarised): 39 to 46 s each on 16 vCPUs (Intel Xeon).", "PBEsol+U single point, 2 runs (3 atoms, 4×4×4 k-mesh, spin-polarised): 4 to 5 s each on 4 vCPUs (Intel Xeon).", "PBEsol+U search for the lowest filling of the orbitals (3 atoms, 4×4×4 k-mesh, spin-polarised, light settings): 15 s on 4 vCPUs (Intel Xeon).", "Together these used 24 vCPU-minutes."]}}